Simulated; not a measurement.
{"formula": "LaZrIr2Al", "space_group": "I-4m2", "property": "Mössbauer parameters", "of": {"nucleus": "193Ir"}, "method": {"name": "r²SCAN", "program": "dft", "known_error": "These runs use's own PAW data, which differ from the ground state's."}, "notes": ["Spin–orbit coupling is left out, which can move the gradients at and beside Ir. In our tests it moved some heavy elements' by next to nothing, and Bi's in Bi₂Se₃ by over half.", "Where the asymmetry is near 1, the signs and Vzz's axis say little."], "structure": {"cell": {"a": 4.213, "c": 11.717}, "sites": [["La", "2a", 0, 0, 0], ["Zr", "2c", 0, 0.5, 0.25], ["Ir", "4e", 0, 0, 0.3867], ["Al", "2d", 0, 0.5, 0.75]], "relaxed_in": "r²SCAN", "starting_structure": "a calculated one from the Alexandria database"}, "values": {"sites": {"Ir": {"isomer_shift_mm_per_s": 2.06, "quadrupole_splitting_mm_per_s": -4.8, "Vzz_1e21_V_per_m2": -27.5, "asymmetry": 0.93, "Vzz_axis": "along c (towards a neighbouring Ir)"}}}, "ground_state": {"method": "r²SCAN", "program": "dft", "energy_above_hull_meV_per_atom": 19, "magnetic_order": "none"}, "notes_on_the_results": {"notes": ["The parameters are for atoms at rest. Velocities are for the γ ray of 73 keV. The splitting has the sign of eQVzz, for the ground level's tabulated quadrupole moment Q of +751 mb (Stone, IAEA, INDC(NDS)-0833, 2021).", "By Löwdin's projections in the DFT code, Ir's d orbitals hold 8.08 electrons, and dxy + dx²−y² − (dxz + dyz)/2 − dz² is +0.12, with z along the axis of Vzz. These counts move charge from anions to cations, so they compare only between sites with like neighbours, and to about 0.03 electron. A positive imbalance makes Vzz more positive, but uneven p orbitals, which aren't counted, often outweigh it.", "The isomer shift is against Ir metal, from the density at the nucleus by a straight line that is fitted to the measured shifts of 7 sites. So few sites make the known error itself unsure, and five of them are complex ions, which we calculated in salts of our own choice."]}, "run_times": {"this_property": ["r²SCAN single point with electric field gradients (5 atoms, 4,000 k-points): 2.0 min on 4 vCPUs (Intel Xeon).", "r²SCAN single point with electric field gradients on a coarser k-mesh as a check (5 atoms, 1,944 k-points): 38 s on 4 vCPUs (Intel Xeon).", "r²SCAN single point (5 atoms, 864 k-points): 20 s on 4 vCPUs (AMD EPYC).", "Together these used 12 vCPU-minutes."]}}